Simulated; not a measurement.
{"formula": "HfFe4Si2", "space_group": "Pnnm", "property": "orbital make-up of the electronic states", "method": {"name": "r²SCAN, with Löwdin's projections of the states", "program": "our DFT code", "known_error": "In our tests on 61 crystals, our DFT code and VASP agreed within 0.05 eV on a centre and 1 point on a share nine times in ten, but another choice of orbitals often changes a share by 10 to 60% of itself, and typically moves a centre by 0.1 eV, or by 0.3 for an early metal's d and 0.7 for a metal's p."}, "notes": ["Our DFT code projects the states on free atoms' orbitals, made orthogonal by Löwdin's method, and our own script averages over energy, so counts and shares are approximate.", "A shell's centre is the mean energy of the middle 80% of its filled states, over all its element's atoms, and its marks are the means around their 10% and 90% points. Its count includes its share of the bonds, so a formally empty shell has one too.", "Energies are from the Fermi level, and states are counted down to −12 eV, or −17 for Hf 5d and Si 3p. A shell may have gaps between its marks, so its centre is a mean and needn't be a level. Weight in a distant band can pull a mark far out, and the centre too.", "Densities of states are of both spins, and are converged to about 5%, except beside narrow peaks and in dips. Those at the Fermi level are averaged over about 0.1 eV, so beside a steep edge they take in its tail.", "The rest of the states lies in shells that aren't named, such as most elements' outer s, or in no orbital, as between the atoms. Most metals' empty p shells aren't projected on, so their neighbours' counts and shares take in part of that weight.", "These states are calculated without spin–orbit coupling, which would split Hf 5d.", "The remaining notes are on the crystal's structure and ground state.", "r²SCAN puts the magnetic metals Cr, Fe and Co too low in energy beside many of their compounds, so one that has been made can seem unstable, most of all where that element is among its competing phases.", "r²SCAN can give a metal moments that are too large, or that the real one lacks, and can choose the wrong order."], "caution": "The crystal's structure or ground state is in some doubt; see the notes after the results.", "structure": {"cell": {"a": 6.537, "b": 7.224, "c": 3.85}, "sites": [["Hf", "2a", 0, 0, 0], ["Fe", "4g", 0.1515, 0.3914, 0], ["Fe", "4g", 0.4217, 0.1519, 0], ["Si", "4g", 0.2673, 0.6992, 0]], "relaxed_in": "r²SCAN", "starting_structure": "a calculated one, made by putting other elements into a structure from the Materials Project or the Crystallography Open Database and relaxing it with the learned potential PET-OMat"}, "values": {"filled_shells": {"Hf 5d": {"electrons_per_atom": 3.2, "centre_eV": -3.0, "lower_mark_eV": -7.5, "upper_mark_eV": -0.8}, "Fe 3d": {"electrons_per_atom": 6.8, "centre_eV": -2.77, "lower_mark_eV": -4.9, "upper_mark_eV": -1.0}, "Si 3p": {"electrons_per_atom": 3.2, "centre_eV": -4.24, "lower_mark_eV": -6.4, "upper_mark_eV": -1.6}}, "states_at_the_fermi_level_per_eV_per_atom": 0.42, "mean_states_per_eV_per_atom_in_ranges_from_the_fermi_level": {"−1.5 to 0 eV": 0.72, "−0.3 to 0 eV": 0.27, "0 to 0.3 eV": 0.64, "0 to 1.5 eV": 0.82}, "shares_at_the_fermi_level_percent": {"Fe 3d": 69, "Hf 5d": 16, "Si 3p": 7, "the rest": 8}, "states_at_the_fermi_level_per_eV_per_atom_of_its_element": {"Hf 5d": 0.47, "Fe 3d": 0.51, "Si 3p": 0.11}}, "ground_state": {"method": "r²SCAN", "program": "our DFT code", "energy_above_hull_meV_per_atom": 42, "magnetic_order": "antiferromagnetic", "kind_of_order_is_decided_in_this_method": false}, "notes_on_the_results": {"notes": ["Within 1.5 eV of the Fermi level the density of states, per eV and atom and averaged over about 0.1 eV, is highest (1.20) at the lower end of that range. Within 1.5 eV of the Fermi level it is lowest (0.24) at −0.15 eV.", "The remaining notes are on the crystal's structure and ground state.", "The crystal's relaxation began in space group P4_2/mnm with 14 atoms in the primitive cell, and didn't keep that symmetry.", "The magnetic order is undecided, since the lowest states are too close to rank with confidence.", "Against the structure on which the magnetic orders were first compared, the lowest one's relaxation strains the crystal by up to 5.7% and shifts atoms by up to 0.17 Å."]}, "run_times": {"this_property": ["Our DFT code, r²SCAN single point with density of states (14 atoms, 270 k-points, 1,530-point k-mesh for the density of states, spin-polarised): 2.5 min on 16 vCPUs (AMD EPYC)."]}}